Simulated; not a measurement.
{"fragment": "AlH(CH3)", "formula": "AlCH4", "covered_by": "Ti*, 26 in the cell, or 19.0 a nm²", "face": "γ-TiAl(110)", "about": "Part of a network of reactions for the thermal atomic layer deposition of TiAl on itself. The slab was cut from the crystal at rev-vdW-DF2's lattice (a = 2.808, c = 4.064 Å), and is 8.4 Å thick, with its lowest 57% of atoms held and Al outermost. Its indices are those of the usual four-atom cell, whose a is √2 times that one. In rev-vdW-DF2 it had the lowest surface energy, by only 1 to 3%, of 8 endings of 5 low-index faces that aren't polar, each in its smallest cell, at chemical potentials midway between those of the film's equilibria with its two neighbouring solids. In rev-vdW-DF2's tests of this slab with Cl, CO and an adatom, a finer k-mesh than the energies' moved an energy of adsorption by up to 0.02 eV (1.3%), a wider cell (where the site was the same) by 0.02 eV (1.4%), and more held layers by 0.09 eV (6.0%), where the percentages are of those energies' mean size. The film is taken to be this form of the crystal, though it may grow in another, or be amorphous. The clean slab has no moment in rev-vdW-DF2, but r²SCAN+rVV10 has a magnetic state that is 5 meV an atom lower, which isn't used.", "method": "Plane-wave PAW DFT in our DFT code. rev-vdW-DF2 made the structures and vibrations, from starts that learned potentials proposed, and r²SCAN+rVV10, optB88-vdW and RPBE are single points on those structures. optB88-vdW is close kin to rev-vdW-DF2, so their agreement shows little. RPBE has no dispersion, so it binds large fragments too weakly, to the slab and to each other. A star marks what is adsorbed. Energies are electronic, with no zero-point energy unless they say so. PET-MAD ran with D3 dispersion. The slab is Al48Ti36, with its lowest 48 atoms held, in a cell of 1.37 nm² by 27.5 Å, with a dipole correction. Its k-mesh is 2×2 shifted for structures and 3×3 for energies, which are extrapolated from a Gaussian smearing of 0.2 eV. Each energy had a search for lower electronic states. rev-vdW-DF2's also tested for a magnet, and the other methods have spin only where it found one. In a bond or a structure the slab's atoms are marked (s) and the layer's (l), and z is from the slab's highest atom under the layer alone. Atoms count as bonded within 1.22 times the sum of their covalent radii plus 0.1 Å, and hollows of different stacking aren't told apart. Wavenumbers are with the slab held still, so by the reduced mass the stretch of a bond to one of its atoms is too low, by up to about half where that atom is much the lighter. The layer is held still too, so the stretch of a heavy atom's bond to one of its light atoms can be several times too low. The layer serves as the surface. Its atoms stay near their places in the lowest arrangement found in which all touch the slab, and none of the slab's moves by over about 1.8 Å. Each energy is taken against that layer alone. Whatever the equation names is added to the whole layer. Whether such a layer would form, or last at a process's temperature, isn't tested here.", "the_layer_alone_in_rev-vdW-DF2": {"copies_by_their_bonds": {"Ti to 4 Al and 1 Ti": 12, "Ti to 1 Al": 10, "Ti to 2 Al": 4}, "contacts_of_bonding_length_between_copies": {"Ti–Ti": 82}}, "known_errors": ["Against 9 binding energies of H, O and small molecules on Ru, Rh and Ir, derived from measurements, the mean absolute error was 0.33 eV (29% of the mean size) in rev-vdW-DF2, 0.49 (43%) in r²SCAN+rVV10, 0.33 (29%) in optB88-vdW and 0.29 (25%) in RPBE. In rev-vdW-DF2, all of them were too strong. RPBE's error is mostly that of NH₃ and two alkanes, which it binds too weakly or not at all. In rev-vdW-DF2, 7 differences between them of over 0.2 eV (0.61 on average) were 25% off, and 100% had the right sign. So rev-vdW-DF2 missed our pass mark (0.2 eV and 25%, with differences under 50% off and 85% right in sign). Trends between faces are barely tested. No measured case had a halogen, a precursor or a large ligand, or was on Mo or a compound.", "In all 26 whole reactions that were checked against tabulated enthalpies (of metal halides, carbonyls and RuO₄), all four methods put the way from the gaseous precursor to the film too far uphill, by a mean 1.6 to 1.9 eV a molecule (47% to 57% of the mean size). Their spread doesn't show this error, and how it's shared among the steps is unknown.", "That check is of clean faces. Among spectators only two values were checked, water's binding among O on Ru and CO's barrier to burning among O on Rh (with 0.44 of a layer, against the measured 0.5), and the mean absolute error was 0.18 eV (20% of the mean size) in rev-vdW-DF2, 0.33 (37%) in r²SCAN+rVV10, 0.18 (21%) in optB88-vdW and 0.27 (30%) in RPBE. These are too few for a pass.", "A lower arrangement may exist. A fragment that is no step's reactant has seldom had such a start.", "Of 161 random states and tops on covered faces, a search twice as long from another seed found one lower by over 0.1 eV for 29 (18%), by 1.12 eV at most, and only a higher one for 25. It found one for 1 of the 2 that had none.", "In 14 random cases with no spin in the narrower cells, VASP's r²SCAN+rVV10 gave the saddles' heights over their two ends within 0.008 eV of this program's on average (1.0% of their mean size), and 0.04 eV at worst."], "search": "The learned potential PET-MAD relaxed 40 starts, and then 16 changes to the lowest. Another learned potential relaxed the lowest again, with more starts. DFT relaxed 5 of the proposed structures.", "reaction": "Al(solid) + CH4(g) → AlH(CH3)*", "its_energy_eV": {"covered": {"r²SCAN+rVV10": -3.7, "optB88-vdW": -3.31, "RPBE": -2.71, "signs": "agree"}, "clean": {"rev-vdW-DF2": -0.3, "r²SCAN+rVV10": -0.37, "optB88-vdW": -0.4, "RPBE": 0.02}}, "rise_from_the_clean_face_eV": {"r²SCAN+rVV10": -3.32, "optB88-vdW": -2.91, "RPBE": -2.73, "signs": "agree"}, "in_rev-vdW-DF2": {"bonded": "Al to 6 Ti; C to 2 Ti; H to 2 Ti", "bonded_on_the_clean_face": "Al to 4 Al and 1 Ti; H to 1 Al", "bonds_to_the_slab_Å": {"Al1–Ti(l)": [2.67, 2.68, 2.7, 2.7, 3.13, 3.17], "C2–Ti(l)": [2.46, 2.57], "H6–Ti(l)": [1.94, 2.05]}, "own_bonds_Å": {"Al1–C2": 2.17, "C2–H3": 1.13, "C2–H4": 1.11, "C2–H5": 1.11, "Al1–H6": 1.96}, "bader_charge_e": "not given, as its basins were doubtful", "work_function_eV": {"the_layer_alone": 3.67, "with_it": 3.61}, "wavenumbers_cm-1": "127 157 173 226 272 314 406 475 590 643 845 1106 1243 1291 1395 2602 2843 2883", "structure_Å": "Al1 0.00 0.00 2.86; C2 1.47 0.90 4.17; H3 1.65 2.01 4.29; H4 2.38 0.40 4.57; H5 0.72 0.72 4.97; H6 -1.59 0.97 3.46; Ti(l) 0.13 1.26 0.49; Ti(l) 1.79 2.46 2.16; Ti(l) -2.62 -0.20 2.31; Ti(l) 0.22 -1.52 0.68; Ti(l) 2.62 -0.09 2.24; Ti(l) -1.87 2.42 2.04"}, "doubts": ["Some of these results are doubtful; see the notes after them."], "notes_on_the_results": {"doubts": ["AlH(CH3)* moves distant atoms of the slab or the layer by up to 0.73 Å, so its energy may include a change of the face itself.", "In rev-vdW-DF2 2 of 5 starts of AlH(CH3)* didn't stay as they were. The lowest of those became Al* + CH3* + H*, 0.38 eV below the given state, which may be short-lived."]}, "run_times": ["a search for a fragment's layers with the learned potential PET-MAD (112 atoms): 2,841 s on 16 vCPUs (AMD EPYC).", "anneals by molecular dynamics, and relaxations with a learned potential, and not DFT (110 atoms): 113 s on one shared H100.", "relaxations with a learned potential, and not DFT, 2 runs (110 to 116 atoms): 1 to 27 s each on one shared H100.", "rev-vdW-DF2 relaxation of a slab in our DFT code, 7 runs (110 to 116 atoms): 88 to 1,009 s each on 16 vCPUs (AMD EPYC, Intel Xeon).", "rev-vdW-DF2 single point on a slab in our DFT code, with a search for lower electronic states, 5 runs (110 to 116 atoms): 116 to 1,626 s each on 16 vCPUs (AMD EPYC, Intel Xeon).", "a search for a fragment's poses with the learned potential PET-MAD (116 atoms): 436 s on 16 vCPUs (AMD EPYC).", "r²SCAN+rVV10 single point on a slab in our DFT code, with a search for lower electronic states, 2 runs (110 to 116 atoms): 226 to 227 s each on 16 vCPUs (AMD EPYC).", "optB88-vdW single point on a slab in our DFT code, with a search for lower electronic states, 2 runs (110 to 116 atoms): 69 to 144 s each on 16 vCPUs (AMD EPYC).", "RPBE single point on a slab in our DFT code, with a search for lower electronic states, 2 runs (110 to 116 atoms): 75 to 203 s each on 16 vCPUs (AMD EPYC, Intel Xeon).", "rev-vdW-DF2 force constants of an adsorbate by finite differences in our DFT code (116 atoms): 1,701 s on 16 vCPUs (Intel Xeon)."]}